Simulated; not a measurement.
{"material": "amorphous SiO₂/largely crystalline HfO₂ with an oxide layer of 75% Mo and 25% Dy", "family": "dipole layers between amorphous silica and largely crystalline hafnia", "design": {"dopant": "Mo", "codopant": "Dy", "share": 25}, "added_cations_1e14_per_cm2": {"Dy": 1.81, "Mo": 5.44}, "method": "Learned potentials made this structure. NEP89 quenched the two films, and PET-MAD relaxed them, and then, with every mass set to 25 u, melted the middle of the stack at 5000 K, held it at 3200 K for 4.5 ps, cooled it to 1400 K in 9 ps and then to 100 K, and relaxed it. r²SCAN in our DFT code at 500 eV (PAW, Γ point, dipole correction) then relaxed it for up to 12 steps, towards 0.12 eV/Å. Atoms tagged 0 stayed where the potentials put them, and those tagged 2 moved as one body. The undoped stacks' and crystalline oxides' values were calculated beforehand in our DFT code, with the same PAW files. A threshold shift is the vacuum step of a blank, which is the same stack with a layer of HfO₂, less this stack's. The learned potential is poor for open 4f shells, so it melted Y in place of Dy, and only the DFT relaxation tells the two apart. There Dy is trivalent, with its 4f electrons held in the core, so their levels are left out of the gap.", "check_against_measurements": "This method missed its check: for six elements, differences between mean shifts were 0.32 V off, where 0.25 was allowed and predicting no change gives 0.44. That supports a large change's direction, and not its size. The other quantities are unchecked. Measured with Dy alone, in other stacks: about −0.25 V from a 1 nm cap, of which an unknown share reached the interface (Van Elshocht et al., Journal of Vacuum Science and Technology B 27, 209, 2009). No measured shift was compared for Mo.", "limits": "There is no silicon channel, gate metal or fixed charge, and the layer was put at the interface by hand. The potentials have no explicit long-range electrostatics. PET-MAD's energies favour large dipoles more than r²SCAN's do, so it probably exaggerates differences between layers. The slab's free faces can set its gap. The melt's height is fixed by an assumed volume for each oxide, which the added thickness mostly repeats.", "note": "This is one small glass. Its step scatters from glass to glass by 0.6 to 1.2 V, depending on the layer, so only the mean of many is a prediction. A state's shares are as our DFT code divides it among the atoms, and another division would give other shares.", "caution": "Some of these results are doubtful; see the notes after them.", "zero_of_the_shifts": "The blank only adds HfO₂ to HfO₂, which should shift nothing, yet its vacuum step lies 0.26 ± 0.05 V from that of the stack with no layer, for an unknown cause. So the zero of these shifts is unsure by about that much, and those from the blank were mostly more negative than the measured ones. This layer's mean shift is negative from the blank and positive from the stack with no layer, so the calculation doesn't show which way it moves a threshold.", "threshold_shift_of_all_cells_V": {"mean": -0.153, "standard_error": 0.077, "cells": 123, "mean_from_the_stack_with_no_layer": 0.105}, "r2SCAN": {"vacuum_step_hafnia_less_silica_eV": -0.282, "slab_gap_eV": 2.106, "highest_filled_state_shares": {"O": 0.95, "Si": 0.0, "Hf": 0.05, "Dy": 0.0, "Mo": 0.0}, "lowest_empty_state_shares": {"O": 0.37, "Si": 0.0, "Hf": 0.04, "Dy": 0.01, "Mo": 0.58}, "threshold_shift_V": -0.491, "largest_force_left_eV_per_angstrom": 0.191, "dopants": {"Dy": {"effective_coordination_number": 5.76, "oxygen_bond_angstrom": 2.281, "share_of_its_oxygens_on_Si": 0.08, "share_of_its_oxygens_on_Hf": 0.62}, "Mo": {"effective_coordination_number": 4.22, "oxygen_bond_angstrom": 1.812, "share_of_its_oxygens_on_Si": 0.0, "share_of_its_oxygens_on_Hf": 0.65}}, "Si_O_Si_bridges": 48, "oxygens_on_one_Si": 0, "O_O_bonds": 0}, "structure_from_the_learned_potentials": {"cell_angstrom": [10.5, 10.5, 31.0], "elements": "O O O O O O Si O O O O Si O Si O O O O O O Si Si O O O Si O O Si Si O O Si O O O Si Si O O O Si O Si O Si O O O O O Si Si Si O O Si Si O Si O Si O Si O O O Si O O O Si O O O Hf O O O Hf Hf Hf O O O Hf Hf O O O O O O O O O O O Hf O O Hf O Hf O Hf O O Hf Hf O O Hf O O Hf Hf Hf O O O O O Hf Hf Hf O O O O O O Hf O O O Hf Hf O O Hf Hf O O O O O Dy O O O O O Mo O O O O O Mo O O O Mo Mo O O Mo Mo O O O Dy", "tags": "10001101011011010100010001101011110100110100101110011000110110110010001012112222121121221212222111111221211221212112211222212111121221121112221211111111111111111111111111111", "positions_angstrom": [[7.58, 1.296, 19.364], [0.661, 9.747, 8.412], [6.392, 0.08, 6.147], [7.056, 6.276, 8.037], [9.262, 1.076, 12.001], [6.582, 4.405, 9.873], [3.548, 4.322, 8.659], [0.212, 5.583, 12.867], [1.014, 5.761, 5.789], [1.806, 9.195, 10.821], [6.078, 7.99, 12.925], [2.032, 4.522, 6.088], [4.025, 6.836, 11.904], [6.548, 9.368, 10.182], [0.21, 8.219, 6.294], [8.622, 2.096, 9.692], [8.786, 9.761, 7.137], [3.625, 5.377, 9.856], [6.623, 9.384, 8.561], [3.448, 2.837, 9.306], [7.683, 5.137, 8.968], [4.652, 8.307, 12.151], [4.848, 4.446, 7.69], [6.923, 8.059, 6.212], [3.56, 4.6, 5.436], [10.317, 6.055, 9.738], [4.996, 4.294, 11.909], [0.083, 6.417, 8.2], [1.559, 10.275, 9.654], [8.781, 2.547, 8.161], [7.417, 8.091, 10.722], [2.516, 4.71, 12.179], [1.883, 9.36, 12.438], [3.446, 9.151, 12.888], [0.452, 0.403, 6.034], [0.567, 2.925, 12.199], [10.4, 6.648, 6.59], [6.131, 1.59, 6.714], [0.641, 4.77, 10.315], [8.83, 7.52, 12.811], [1.228, 3.154, 5.639], [0.97, 4.438, 11.874], [7.602, 1.926, 7.274], [0.953, 1.858, 6.6], [0.097, 7.237, 10.8], [5.069, 4.354, 6.083], [8.759, 5.756, 9.98], [5.05, 9.089, 10.774], [7.26, 2.851, 11.825], [2.431, 1.623, 7.21], [10.278, 2.245, 7.654], [0.358, 1.355, 11.851], [8.002, 1.577, 11.097], [3.51, 1.493, 8.402], [5.62, 2.829, 5.763], [5.017, 1.381, 7.868], [7.359, 7.289, 12.155], [6.554, 4.284, 11.499], [8.871, 6.285, 6.104], [3.822, 5.308, 11.463], [0.816, 1.066, 10.314], [7.275, 6.494, 6.445], [7.156, 5.668, 12.114], [10.349, 7.172, 12.4], [2.263, 4.556, 7.7], [8.531, 4.134, 8.03], [7.047, 0.302, 10.788], [10.399, 9.663, 6.966], [6.222, 5.468, 5.69], [3.064, 0.186, 9.211], [0.95, 8.161, 13.054], [7.186, 9.444, 7.026], [9.274, 7.842, 19.492], [3.926, 10.285, 25.552], [7.326, 1.147, 21.97], [8.758, 8.284, 21.452], [9.163, 2.639, 23.55], [7.423, 7.845, 25.506], [7.429, 10.288, 25.554], [5.674, 3.886, 25.134], [6.072, 4.725, 21.419], [7.425, 1.228, 24.029], [1.803, 6.037, 18.977], [2.963, 9.892, 18.103], [3.924, 2.592, 25.501], [2.968, 9.556, 20.188], [3.929, 6.473, 24.028], [9.176, 0.109, 23.74], [9.996, 4.476, 16.846], [3.923, 5.036, 25.56], [4.45, 6.118, 21.849], [2.169, 2.632, 23.549], [0.429, 5.032, 25.564], [9.171, 7.886, 23.548], [5.678, 0.11, 23.737], [4.615, 6.331, 17.241], [9.3, 9.421, 17.048], [10.051, 5.441, 19.432], [2.911, 1.496, 18.377], [7.472, 6.027, 16.546], [4.29, 2.812, 17.598], [5.678, 9.138, 25.126], [5.672, 2.636, 23.546], [0.932, 3.998, 18.534], [7.424, 5.037, 25.564], [9.013, 1.565, 20.939], [10.095, 2.972, 19.854], [0.419, 2.59, 25.504], [9.173, 3.887, 25.138], [5.362, 7.753, 21.132], [5.677, 5.357, 23.744], [4.8, 0.862, 19.347], [7.426, 6.476, 24.034], [4.494, 9.608, 21.465], [7.37, 6.554, 21.911], [2.18, 9.135, 25.127], [0.43, 6.47, 24.031], [3.223, 7.935, 17.47], [0.952, 9.752, 15.382], [2.185, 7.882, 23.542], [7.418, 2.594, 25.507], [3.933, 7.843, 25.5], [9.177, 5.36, 23.752], [1.88, 2.479, 21.434], [3.926, 1.224, 24.026], [6.139, 2.382, 18.342], [10.271, 6.758, 21.566], [6.022, 0.538, 17.033], [1.892, 7.269, 16.138], [0.434, 7.841, 25.498], [5.602, 3.094, 20.354], [2.177, 5.354, 23.741], [9.177, 9.139, 25.132], [9.266, 10.098, 20.647], [0.85, 4.163, 21.858], [0.427, 10.282, 25.557], [9.641, 4.768, 21.288], [5.467, 1.11, 21.184], [2.446, 3.261, 19.617], [2.174, 0.106, 23.738], [0.425, 1.222, 24.031], [2.175, 3.886, 25.134], [2.027, 0.805, 20.085], [5.678, 7.885, 23.542], [4.35, 8.852, 16.034], [4.416, 3.933, 15.135], [5.602, 0.232, 14.271], [0.856, 5.507, 15.297], [7.0, 8.842, 20.648], [8.169, 4.204, 14.765], [2.287, 4.677, 16.856], [3.431, 1.25, 15.829], [6.773, 4.356, 18.035], [6.235, 6.286, 17.918], [9.946, 7.251, 15.35], [1.787, 3.516, 14.639], [1.255, 0.337, 12.769], [6.039, 6.027, 19.791], [7.74, 2.528, 16.839], [8.2, 4.201, 16.45], [6.655, 7.982, 18.023], [3.763, 1.676, 21.957], [7.886, 3.847, 21.422], [3.041, 3.288, 15.873], [0.55, 7.157, 19.633], [0.308, 1.367, 21.964], [0.937, 8.272, 18.149], [0.182, 8.567, 16.3], [4.845, 0.076, 15.764], [1.45, 2.351, 17.372], [1.521, 8.264, 20.702], [4.065, 7.956, 19.465], [7.944, 9.706, 18.724]]}, "structure_after_r2SCAN": {"cell_angstrom": [10.5, 10.5, 31.0], "elements": "O O O O O O Si O O O O Si O Si O O O O O O Si Si O O O Si O O Si Si O O Si O O O Si Si O O O Si O Si O Si O O O O O Si Si Si O O Si Si O Si O Si O Si O O O Si O O O Si O O O Hf O O O Hf Hf Hf O O O Hf Hf O O O O O O O O O O O Hf O O Hf O Hf O Hf O O Hf Hf O O Hf O O Hf Hf Hf O O O O O Hf Hf Hf O O O O O O Hf O O O Hf Hf O O Hf Hf O O O O O Dy O O O O O Mo O O O O O Mo O O O Mo Mo O O Mo Mo O O O Dy", "tags": "10001101011011010100010001101011110100110100101110011000110110110010001012112222121121221212222111111221211221212112211222212111121221121112221211111111111111111111111111111", "positions_angstrom": [[7.462, 1.388, 19.61], [0.661, 9.747, 8.412], [6.392, 0.08, 6.147], [7.056, 6.276, 8.037], [9.27, 1.08, 11.999], [6.58, 4.409, 9.871], [3.548, 4.322, 8.659], [0.212, 5.568, 12.891], [1.014, 5.761, 5.789], [1.803, 9.181, 10.81], [6.088, 7.993, 12.918], [2.032, 4.522, 6.088], [4.04, 6.828, 11.899], [6.556, 9.366, 10.184], [0.21, 8.219, 6.294], [8.625, 2.093, 9.69], [8.786, 9.761, 7.137], [3.62, 5.376, 9.857], [6.623, 9.384, 8.561], [3.448, 2.837, 9.306], [7.683, 5.137, 8.968], [4.661, 8.301, 12.149], [4.848, 4.446, 7.69], [6.923, 8.059, 6.212], [3.56, 4.6, 5.436], [10.321, 6.045, 9.745], [4.997, 4.282, 11.901], [0.083, 6.417, 8.2], [1.56, 10.274, 9.656], [8.781, 2.547, 8.161], [7.428, 8.091, 10.719], [2.518, 4.71, 12.187], [1.89, 9.343, 12.428], [3.451, 9.138, 12.874], [0.452, 0.403, 6.034], [0.59, 2.914, 12.231], [10.4, 6.648, 6.59], [6.131, 1.59, 6.714], [0.629, 4.753, 10.333], [8.838, 7.516, 12.803], [1.228, 3.154, 5.639], [0.97, 4.434, 11.898], [7.602, 1.926, 7.274], [0.953, 1.858, 6.6], [0.104, 7.218, 10.814], [5.069, 4.354, 6.083], [8.759, 5.757, 9.977], [5.059, 9.083, 10.77], [7.275, 2.854, 11.822], [2.431, 1.623, 7.21], [10.278, 2.245, 7.654], [0.369, 1.349, 11.861], [8.011, 1.576, 11.096], [3.51, 1.493, 8.402], [5.62, 2.829, 5.763], [5.017, 1.381, 7.868], [7.368, 7.288, 12.153], [6.556, 4.283, 11.498], [8.871, 6.285, 6.104], [3.823, 5.303, 11.466], [0.823, 1.065, 10.32], [7.275, 6.494, 6.445], [7.157, 5.668, 12.112], [10.36, 7.15, 12.422], [2.263, 4.556, 7.7], [8.531, 4.134, 8.03], [7.056, 0.3, 10.789], [10.399, 9.663, 6.966], [6.222, 5.468, 5.69], [3.064, 0.186, 9.211], [0.972, 8.142, 13.052], [7.186, 9.444, 7.026], [9.101, 7.999, 19.7], [4.009, 10.693, 25.721], [7.462, 1.547, 22.146], [8.762, 8.589, 21.632], [9.245, 3.047, 23.72], [7.505, 8.253, 25.676], [7.511, 10.696, 25.724], [5.756, 4.294, 25.304], [5.935, 4.723, 21.732], [7.508, 1.636, 24.199], [1.8, 6.331, 19.013], [2.814, 9.916, 18.354], [4.006, 3.0, 25.671], [2.983, 9.687, 20.444], [4.011, 6.881, 24.198], [9.258, 0.517, 23.91], [10.018, 4.637, 17.045], [4.005, 5.444, 25.729], [4.459, 6.412, 22.079], [2.251, 3.04, 23.719], [0.511, 5.44, 25.734], [9.253, 8.294, 23.718], [5.76, 0.518, 23.907], [4.6, 6.451, 17.514], [9.093, 9.362, 17.004], [10.064, 5.647, 19.632], [2.854, 1.547, 18.552], [7.64, 6.261, 17.085], [4.237, 2.865, 17.775], [5.761, 9.546, 25.296], [5.754, 3.044, 23.716], [0.965, 4.185, 18.738], [7.506, 5.445, 25.733], [9.117, 1.699, 21.027], [9.97, 3.215, 19.965], [0.501, 2.998, 25.674], [9.255, 4.295, 25.308], [5.483, 7.949, 21.344], [5.76, 5.765, 23.914], [4.727, 0.924, 19.56], [7.508, 6.884, 24.204], [4.479, 9.72, 21.749], [7.373, 7.16, 22.087], [2.262, 9.542, 25.296], [0.512, 6.878, 24.201], [3.081, 7.929, 17.799], [0.77, 9.791, 15.403], [2.267, 8.29, 23.712], [7.501, 3.002, 25.676], [4.015, 8.251, 25.669], [9.259, 5.768, 23.921], [2.069, 2.658, 21.612], [4.008, 1.632, 24.196], [6.075, 2.505, 18.578], [10.235, 6.984, 21.74], [6.029, 0.555, 17.25], [1.75, 7.348, 16.361], [0.516, 8.249, 25.668], [5.669, 3.192, 20.523], [2.26, 5.762, 23.911], [9.259, 9.547, 25.301], [9.398, 10.313, 20.634], [1.012, 4.395, 21.842], [0.509, 10.689, 25.727], [9.725, 4.983, 21.54], [5.664, 0.972, 21.324], [2.483, 3.398, 19.762], [2.256, 0.514, 23.908], [0.507, 1.63, 24.201], [2.257, 4.294, 25.304], [2.052, 0.954, 20.333], [5.761, 8.293, 23.712], [4.258, 8.857, 16.343], [4.398, 3.86, 15.26], [5.483, 0.145, 14.529], [0.834, 5.53, 15.458], [6.941, 9.445, 20.929], [7.957, 4.404, 15.143], [2.323, 4.772, 16.991], [3.359, 1.235, 16.145], [6.611, 4.475, 18.169], [6.196, 6.446, 18.263], [9.926, 7.238, 15.293], [1.752, 3.526, 14.831], [1.256, 0.315, 12.764], [6.044, 6.1, 20.082], [7.8, 2.678, 17.212], [8.171, 4.38, 16.808], [6.534, 8.164, 18.434], [3.971, 1.86, 22.112], [7.804, 4.425, 21.778], [3.019, 3.32, 16.064], [0.428, 7.375, 19.725], [0.372, 1.706, 22.128], [0.652, 8.453, 18.248], [0.04, 8.575, 16.311], [4.785, 0.052, 16.056], [1.395, 2.494, 17.603], [1.435, 8.457, 20.771], [4.049, 8.095, 19.71], [7.916, 9.871, 18.804]]}, "notes_on_the_results": {"known_limit": "Where our DFT code holds a lanthanide's 4f shell in the core, it uses pslibrary's PAW files with an added f projector. That projector was set by agreement with VASP, so a repeat in VASP isn't wholly independent. "}, "run_times": ["melt and quench of 2 cells with the learned potential PET-MAD, 64 runs (173 atoms): 3,286 to 8,444 s each on 4 vCPUs (AMD EPYC, Intel Xeon).", "r²SCAN relaxation in our DFT code, 126 runs (173 atoms): 131 to 970 s each on 16 vCPUs (AMD EPYC, Intel Xeon).", "HSE06 single point in our DFT code, 4 runs (173 atoms): 811 to 1,374 s each on 16 vCPUs (AMD EPYC, Intel Xeon)."]}